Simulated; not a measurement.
{"formula": "LaFeRhSi2", "space_group": "I-4m2", "property": "magnetocrystalline anisotropy and orbital moments", "method": {"name": "r²SCAN with spin–orbit coupling, in the projected form, by second variation, summed by tetrahedra", "program": "dft", "known_error": "On 20 ferromagnetic metals in our tests, given their measured structures and orders, it had the measured easy direction for 16 and the anisotropy constant within a factor of two for 10, but another order can reverse its sign. r²SCAN has no unique form for spins that can tilt. On 60 random magnets with small cells, in the DFT code but with smearing, older PAW data and coarser k-meshes, the spin–orbit part in its multicollinear form, which we trust less, differed from the projected form's by a median of 21%, and had the other sign for 6. In the projected form, second variation came within 10% of self-consistent runs for 56 of the 58 of those that had both."}, "notes": ["In the calculated order, spins are opposed in half of the Fe–Fe pairs at 4.12 Å and in all at 5.83 Å. The real crystal's pattern can be another.", "The anisotropy is for 0 K, and includes the dipolar energy. We haven't tested the orbital moments against measurements.", "The remaining notes are on the crystal's structure and ground state.", "r²SCAN puts the magnetic metals Cr, Fe and Co too low in energy beside many of their compounds, so one that has been made can seem unstable, most of all where that element is among its competing phases.", "r²SCAN can give a metal moments that are too large, or that the real one lacks, and can choose the wrong order."], "values": {"anisotropy_constant_MJ_per_m3": -1.27, "anisotropy_energy_meV_per_magnetic_atom": -0.69, "easy_plane_at_right_angles_to": "c", "direction_is_clear_of_the_k_point_error": true, "orbital_moments_μB": {"spins along c": {"La": -0.004, "Fe": 0.029, "Rh": 0.002, "Si": -0.005}, "spins along b": {"La": -0.001, "Fe": 0.066, "Rh": 0.003, "Si": -0.001}}}, "structure": {"cell": {"a": 4.121, "c": 10.161}, "sites": [["La", "2a", 0, 0, 0], ["Fe", "2c", 0, 0.5, 0.25], ["Rh", "2d", 0, 0.5, 0.75], ["Si", "4e", 0, 0, 0.3664]], "relaxed_in": "r²SCAN", "starting_structure": "a calculated one from the Materials Project"}, "ground_state": {"method": "r²SCAN", "program": "dft", "energy_above_hull_meV_per_atom": 42, "magnetic_order": "antiferromagnetic"}, "notes_on_the_results": {"notes": ["Spin–orbit coupling is added to the collinear state by second variation. In r²SCAN the spin moments within atomic spheres are Fe ±1.94; Si ±0.05 and 0.00 μB.", "The spins lie in the plane at right angles to c. Along c they cost 0.69 meV per magnetic atom more, so K = −1.27 MJ/m³, to within about 0.04 from the k-points and how they are summed. The order has less symmetry than the crystal, and this is for the domain whose spins are reversed by the shortest step along a and kept by that along b.", "In meV per magnetic atom, the energy along b less that along c is made of −0.68 from spin–orbit coupling in second variation with smearing, −0.01 from removing the smearing and −0.01 from the dipolar fields between the atoms (without a sample's shape). Half the change in each element's spin–orbit energy is La −0.07, Fe −0.15, Rh −0.43, Si +0.00. That splits what two elements cause together equally between them, and would add up to the first part if second order were exact.", "Orbital moments are means over a site's atoms, projected on orthogonalised (Löwdin) atomic orbitals, in second variation, and positive where parallel to the atom's spin.", "The dipolar part is summed over the spin density of the run without spin–orbit coupling. It leaves out each atom's field on itself, taking an atom to be all the points that lie nearest to it.", "In its projected form, r²SCAN sees the spin density only along the direction that is being tested, so a tilt of the spins away from that direction has no exchange field.", "The finest k-mesh has 1,920 points. The directions' energies are summed on it by tetrahedra, which have no smearing but converge more slowly with the k-mesh. The density, the spin and orbital moments and the elements' shares have a Gaussian smearing of 0.1 eV. The PAW data and the cutoff, of 561 eV, are the defaults of the DFT code."]}, "run_times": {"this_property": ["r²SCAN single point (10 atoms, 240 k-points, spin-polarised): 58 s on 4 vCPUs (Intel Xeon).", "NumPy and SciPy, dipolar sum over the spin density: 5 s on 4 vCPUs (Intel Xeon).", "r²SCAN single point with force-theorem magnetic anisotropy, continued from the converged state (10 atoms, 240 k-points, 1,920-point k-mesh for the non-self-consistent bands, spin-polarised): 14 min on 4 vCPUs (Intel Xeon).", "Together these used 62 vCPU-minutes."]}}